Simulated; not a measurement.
{"formula": "MoS2", "space_group": "R3m", "property": "point defect", "of": {"defect": "P on S's site", "site": ["S", "3a", 0, 0, 0.417]}, "method": {"name": "r²SCAN+rVV10 supercell at one k-point, searched from several starting structures in PBEsol, corrected for its size, and set against HSE06's band edges, with the energies of the states that are stable or nearly so from a larger supercell of 96 atoms", "program": "VASP 6.6.1, with our DFT code for the band edges and the permittivity, and pydefect 0.10.1 for the correction", "known_error": "Twenty-four acceptors' levels were 0.26 eV from measured ones on average, and mostly too deep; formation energies were 0.5 eV off for Schottky and Frenkel pairs, nearly all in halides, and a like calculation of neutral oxygen vacancies was 0.8 eV off; those tests had no larger supercell, with which 21 acceptors' error fell from 0.22 to 0.16 eV."}, "notes": ["Only the nearest neighbours are listed, so longer bonds may be left out. An element's sites are numbered in the order in which the structure lists them."], "caution": "Some of these results are doubtful; see the notes after them.", "values": {"host_band_gap_eV": 1.42, "stable_charges": [0, -1], "transition_levels": [{"charges": "0/-1", "above_valence_band_eV": 0.08, "below_conduction_band_eV": 1.34, "kind": "shallow acceptor"}], "formation_energy_with_fermi_level_at_valence_band_top_eV": {"0": 1.27, "-1": 1.35}, "formation_energy_with_fermi_level_in_mid_gap_eV": 0.64, "growth_for_these_energies": {"favours_the_defect": "most", "chemical_potentials_from_elements_at_0_K_eV": {"P": -0.29, "S": -0.9}, "in_equilibrium_with": ["solid MoP₂ from the Materials Project"]}}, "structure": {"cell": {"a": 3.175, "c": 18.582}, "sites": [["Mo", "3a", 0, 0, 0], ["S", "3a", 0, 0, 0.2497], ["S", "3a", 0, 0, 0.417]], "relaxed_in": "r²SCAN+rVV10", "starting_structure": "a measured one from the Crystallography Open Database"}, "ground_state": {"method": "r²SCAN+rVV10", "program": "our DFT code", "energy_above_hull_meV_per_atom": 0, "magnetic_order": "none"}, "notes_on_the_results": {"notes": ["Charges from +1 to −1 were calculated, in a supercell of 48 atoms whose images lie 9.6 Å apart. There, at one mean-value k-point, away from Γ, VASP relaxed 16 defect structures with PBEsol, and then, with r²SCAN+rVV10, the best at each charge that the defect held. A relaxation stops, often at its first step in the second functional, once it is predicted to gain under 4 meV more in the first or 8 meV in the second, and that gain is counted. One that runs out of steps may have up to 50 meV left. The size correction (after Kumagai and Oba) uses a static permittivity of 5.9 to 15.0 by axis. Each of two sites of S had its own search through the charges. The numbers here are for the site S2, on which the defect costs least in r²SCAN+rVV10, to within 0.05 eV, at a charge of −1.", "Aligned by the mean electrostatic potential, HSE06's valence-band top lies 0.28 eV below r²SCAN+rVV10's, and its conduction-band bottom 0.10 eV above r²SCAN+rVV10's, whose gap is 1.04 eV with the supercell's settings. Unless it is said below, a deep level stays put while those edges move, so its depth changes by that edge's shift.", "With r²SCAN+rVV10, VASP also relaxed the states that are stable or nearly so in a larger supercell, of 96 atoms whose images lie 12.7 Å apart, and corrected them likewise. That changed their energies by −0.16 eV at 0 and +0.03 eV at −1. The results include those changes, while the structures and any other state's energy are the first cell's. Counting from the valence-band top, the first cell alone gave (0/−1) shallow, about 0.083 eV from the valence-band top by a hydrogen-like model.", "The level (0/−1) is shallow: no deeper state of its hole was found by a search that began in PBEsol, and a hydrogen-like model with a calculated band mass of 0.74 free-electron masses binds it by roughly 0.083 eV.", "At a charge of −1, it has 3 Mo at 2.45 Å, where S had 3 Mo at 2.40 Å.", "The levels on the other site are only for information, and are from r²SCAN+rVV10's energies in the first supercell, counted from HSE06's valence-band top. On S1 it costs as much in mid-gap, and has (0/−1) shallow, about 0.083 eV from the valence-band top by a hydrogen-like model.", "With the Fermi level at the valence-band top, the formation energy is 2.04 eV at a charge of +1. By these runs that charge is never stable, and in a larger cell the defect may not keep it.", "With the Fermi level less than 0.07 eV below the conduction-band bottom its energy is below zero, so it would form until it had pushed the Fermi level back.", "The remaining notes are on the crystal's structure and ground state.", "At its size, the gap in r²SCAN+rVV10 is typically 20 to 40% too narrow, by our tests, and can be under half the real one."]}, "run_times": {"this_property": ["Our DFT code, r²SCAN single point, 2 runs (3 atoms): 2 s (196 k-points) and 3 s (722 k-points) on 4 vCPUs (AMD EPYC).", "Our DFT code, r²SCAN single point with band energies, 3 runs (3 atoms): from 6 s (196 k-points, bands at 38 k-points) to 9 s (196 k-points, bands at 151 k-points) on 4 vCPUs (AMD EPYC), summing to 23 s.", "Our DFT code, HSE06 single point with band energies (3 atoms, 432 k-points, bands at 2 k-points): 18 s on 16 vCPUs (AMD EPYC).", "Our DFT code, r²SCAN DFPT Γ-point phonons, permittivity and Born charges with their ground state (3 atoms, 338 k-points, further k-points of its own for the field's response): 28 s on 4 vCPUs (AMD EPYC).", "pydefect, finite-size charge corrections, 17 runs: 2 to 5 s each on 4 vCPUs, summing to 37 s.", "Its runs, timed or not, include those on the perfect crystal, and any on an element, but not those behind its hull of competing phases."]}}